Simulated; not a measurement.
{"what": "the N 1s, Al 2p and Ga 2p XPS lines at a defect", "defect": "interstitial H", "place": "3.6 Å into the Al₀.₂₅Ga₀.₇₅N from interface 1, the metal face, (0001), of Al₀.₂₅Ga₀.₇₅N under Si₃N₄", "stack": "Si₃N₄ on the polar faces of Al₀.₂₅Ga₀.₇₅N", "series": ["XPS lines: interstitial H in a stack of Si₃N₄ on the polar faces of Al₀.₂₅Ga₀.₇₅N, by its depth at interface 1, the metal face, (0001), of Al₀.₂₅Ga₀.₇₅N under Si₃N₄"], "model": "The clean cell has 292 atoms and is 11.5 × 11.5 Å in the plane. It repeats 12 Å of Al₀.₂₅Ga₀.₇₅N and 11 Å of amorphous Si₃N₄, with no vacuum. In the plane the Al₀.₂₅Ga₀.₇₅N has r²SCAN's lattice constant of GaN (a = 3.184 Å). About a quarter of each plane's cations are Al, at random, but its band edges are an ordered alloy's. The film is one small network of about 3.0 g/cm³, which stands in for the glass. 10% of its atoms are H, which its band edges and permittivity leave out. Interface 1 has ten Ga–N and three Al–N bonds to the film. Interface 2 has seven N–Si bonds to the film, with three threefold N atoms left unbonded to it. Both faces' bonding was chosen by counting electrons, to fill every bond and to offset the crystal's polarisation. In r²SCAN the highest filled level, which lies mostly on N in the film, is 0.5 eV over the channel's valence edge. The cell has one twofold N atom, five fourfold N atoms and one fivefold Si atom. The cell has the bonds of a model of Si₃N₄ on the polar faces of GaN. That is one of 48 networks that were annealed by switching bonds under a model of springs, with 21 H atoms on chosen sorts of site. The learned potential PET-MAD relaxed the lowest, and r²SCAN chose among eight for a low energy, a clean gap, a small field in the channel and a usual density. The cell was aged until 47 anneals and pushes with PET-MAD proposed nothing that r²SCAN put 0.01 eV lower. r²SCAN then relaxed its atoms and its period. A real interface has many local structures, and this is only one.", "method": "XPS binding energies by ΔSCF in VASP 6.6.1, with plane waves to 420 eV and PAW potentials, in the screened hybrid HSE06, the meta-GGA r²SCAN and the GGA PBEsol, each self-consistent. A binding energy is the total energy with one core electron taken from one atom, less the ground state's, with the atoms held. The valence electrons relax about the hole. The hole is spherical and has no spin, and the other core electrons are frozen, so there are no multiplets, spin–orbit splittings, satellites or widths. The structures were relaxed beforehand in our DFT code's HSE06. The runs have the one k-point (¼, ¼, ¼). The electron leaves the cell, and the hole's periodic images are removed by this study's own solution of Komsa and Pasquarello's model, with the layers' calculated optical permittivities. That leaves a lone hole at its nearest interface, with the thick layer on each side going on for ever, and with any layer of under 8.5 Å between them as it is. No layer has free carriers. The defect has the lowest form that a search found near its site, from starts that were built by rule or proposed by learned potentials. It's named as it was built, and its bonds show what it became. Only a few of the added and near atoms have a hole. Most near ones were picked for a bond to an added atom or for the largest change of their potential in our DFT code, so they aren't typical. Each charge has the spin that a search for lower electronic states found in our DFT code, and keeps it with the hole. Of the charges that stayed at the defect, those given are up to three that HSE06 has lowest as the Fermi level crosses the gap of Al₀.₂₅Ga₀.₇₅N, with the one at its top, and the neutral one of a bare O vacancy. None under −4 was tried, and those over +4 only for some impurities and added protons. The defect's own images are removed by that model too, with static permittivities, and its cell is lined up with the clean stack at the far atoms. The PAW files are Al_GW, Ga_d, H, N and Si_GW. VASP's warning from BRMIX comes once, as a charged cell's run starts from neutral atoms' densities, and is harmless there. Where mixing didn't settle, a run went on by direct minimisation, and any error from FEXCP is that first try's.", "known_errors": "Against measurements, this study's HSE06 values (r²SCAN's at metals) were off on average by 0.32 eV (28.4%) in 55 shifts of atoms at interfaces or defects (with the right sign in 50 of the 51 of 0.3 eV or more), 0.33 eV (12.1%) in 16 shifts between layers (with the right sign in 16 of the 16 of 0.3 eV or more) and 0.42 eV (42% of a typical shift of 1 eV) in 38 lines counted from another element's or from a metal's Fermi level. Our marks are 25% with nine right signs in ten for each of the first two groups, and 0.5 eV for the third. By those, the first misses. Without GeO₂'s values, whose miss led us to change Ge's PAW file, the first group was 0.29 eV (26.6%) off, and the first misses. 49 more measured values have no calculated one. A measured peak's assignment to a bonding is itself often inferred, and some were measured on another shell, as Ga's and Ge's 3d. Of the shifts in the first two groups, Ga's 6 were 0.39 eV (55%) off, too small. As a test of the frozen core, HSE06's shifts between gas molecules were set against all-electron ΔSCF in PySCF: N 1s was, on average over 5 shifts, 0.07 eV (2%) off; Al 2p was, on average over 2 shifts, 0.15 eV (12%) off; Ga 2p was, on average over 2 shifts, 0.08 eV (5%) too large. In r²SCAN, a cell of twice the area moved six shifts in three clean stacks by up to 0.04 eV (4% of a shift of 1 eV), and a 4 × 4 mesh of k-points by up to 0.01. A shift between two layers includes this model's interface dipole. Its error can only be judged from the band offsets, which have the functional's own error too. In our DFT code's HSE06 its barrier for holes from Al₀.₂₅Ga₀.₇₅N into amorphous Si₃N₄, at its (0001) face, is 0.83 eV (19% of the latter layer's calculated gap) under one laboratory's measurement. Over this study's defects the size checks average 0.02, 0.03 and 0.07 eV at charges 0, ±1 and ±2 (about 9, 3 and 6% of the initial-state changes), though far-reaching forms have none. At ±3 and ±4, where few have one, the correction for the defect's images averages 0.4 eV (25%). No higher charge has one, so those are the least sure. ", "conventions": "A shift is positive where the binding energy is higher, and counts from a layer's mean line in the clean stack: N 1s, Al 2p and Ga 2p from that of the Al₀.₂₅Ga₀.₇₅N. A mean line is that of the layer's regular inner atoms, with their mean initial state and the mean screening of up to three of them. A shift's initial-state part is that of the core's Kohn–Sham level in the ground state, and its final-state part is the rest, which comes from how the hole is screened. Each binding energy is calculated as a difference from the same line in a gas, and put on an absolute scale by the measured N 1s at 405.56 eV in NH₃ (as given in Huang, J. Chem. Theory Comput., 20, 7990, 2024) and Al 2p at 79.33 eV in Al(C₅H₇O₂)₃ (as given in Schaaf, Lawrence Berkeley Laboratory preprint LBL-4176, 1975, on an old scale that is probably about 0.2 eV low). A shift uses no measured value. The valence edge of Al₀.₂₅Ga₀.₇₅N is its bulk's, at the layer's middle in the clean stack, in each functional's own bands, and a crystal's includes spin–orbit coupling. Its distance from this cell's last filled level is our DFT code's, with r²SCAN's for PBEsol. A measurement from the Fermi level is higher by that level's height over the edge. An IAO charge is an atom's charge in our DFT code's intrinsic atomic orbitals, in HSE06, without the hole. Atoms keep their numbers in the clean stack. A depth counts from the plane that divides two layers, which an interface's own atoms can lie on either side of. Interface 1 is the metal face, (0001), of Al₀.₂₅Ga₀.₇₅N under Si₃N₄. Interface 2 is the N face, (000-1), of Al₀.₂₅Ga₀.₇₅N under Si₃N₄. Added atoms follow the last. A change is an atom's binding energy with the defect, less its own in the clean stack. Places in Å count from the defect's centre, with z across the layers. A size check is what a cell of twice the area, relaxed again, would add to a line's initial-state part, going by the potential at that atom in our DFT code's HSE06. The values don't include it.", "mean_lines_of_the_clean_stack": [{"line": "Al 2p", "layer": "Al₀.₂₅Ga₀.₇₅N", "inner_atoms": 12, "of_which_a_hole_counts_in_the_mean": 1, "shift_eV": "the zero", "Al 2p binding energy from the valence edge of Al₀.₂₅Ga₀.₇₅N, eV": {"HSE06": 71.43, "r²SCAN": 71.99, "PBEsol": 72.27}, "standard_deviation_of_their_initial_state_shifts_in_PBEsol_eV": 0.06, "slope_of_the_layer's_initial_state_shifts_along_z_in_PBEsol_eV_per_nm": -0.14, "part of the line that is screening by the other layers, in the continuum model, eV": 0.01}, {"line": "Ga 2p", "layer": "Al₀.₂₅Ga₀.₇₅N", "inner_atoms": 33, "of_which_a_hole_counts_in_the_mean": 1, "shift_eV": "the zero", "Ga 2p binding energy from the valence edge of Al₀.₂₅Ga₀.₇₅N, less that of gaseous GaCl₃ from the vacuum, eV": {"HSE06": -11.27, "r²SCAN": -10.68, "PBEsol": -10.37}, "standard_deviation_of_their_initial_state_shifts_in_PBEsol_eV": 0.07, "slope_of_the_layer's_initial_state_shifts_along_z_in_PBEsol_eV_per_nm": -0.14, "part of the line that is screening by the other layers, in the continuum model, eV": 0.01}, {"line": "N 1s", "layer": "Al₀.₂₅Ga₀.₇₅N", "inner_atoms": 45, "of_which_a_hole_counts_in_the_mean": 1, "shift_eV": "the zero", "N 1s binding energy from the valence edge of Al₀.₂₅Ga₀.₇₅N, eV": {"HSE06": 395.01, "r²SCAN": 395.48, "PBEsol": 395.91}, "standard_deviation_of_their_initial_state_shifts_in_PBEsol_eV": 0.23, "slope_of_the_layer's_initial_state_shifts_along_z_in_PBEsol_eV_per_nm": -0.14, "part of the line that is screening by the other layers, in the continuum model, eV": 0.01}, {"line": "N 1s", "layer": "amorphous Si₃N₄", "inner_atoms": 38, "of_which_a_hole_counts_in_the_mean": 3, "shift_eV": {"HSE06": 0.16, "r²SCAN": 0.19, "PBEsol": 0.14}, "N 1s binding energy from the valence edge of Al₀.₂₅Ga₀.₇₅N, eV": {"HSE06": 395.16, "r²SCAN": 395.67, "PBEsol": 396.05}, "standard_deviation_of_their_initial_state_shifts_in_PBEsol_eV": 0.32, "slope_of_the_layer's_initial_state_shifts_along_z_in_PBEsol_eV_per_nm": 0.28, "part of the line that is screening by the other layers, in the continuum model, eV": -0.02}], "the_same_atoms_in_the_clean_stack": [{"atom": "N104", "place": "3.9 Å into the Al₀.₂₅Ga₀.₇₅N from interface 1", "bonds_angstrom": {"Ga89": 1.942, "Ga108": 1.948, "Ga118": 1.952, "Ga120": 1.974}, "iao_charge": -0.85, "N 1s shift, eV": {"HSE06": 0.03, "r²SCAN": 0.03, "PBEsol": 0.06}, "parts_of_PBEsol's_shift_eV": {"initial_state": 0.2, "final_state": -0.14}}, {"atom": "Al88", "place": "5.8 Å into the Al₀.₂₅Ga₀.₇₅N from interface 1", "bonds_angstrom": {"N62": 1.886, "N103": 1.896, "N70": 1.907, "N63": 1.908}, "iao_charge": 1.08, "Al 2p shift, eV": {"HSE06": -0.01, "r²SCAN": -0.02, "PBEsol": -0.02}, "parts_of_PBEsol's_shift_eV": {"initial_state": 0.02, "final_state": -0.04}}, {"atom": "Ga89", "place": "5.8 Å into the Al₀.₂₅Ga₀.₇₅N from interface 1", "bonds_angstrom": {"N75": 1.94, "N104": 1.942, "N73": 1.951, "N63": 1.964}, "iao_charge": 0.85, "Ga 2p shift, eV": {"HSE06": 0.01, "r²SCAN": 0.0, "PBEsol": 0.0}, "parts_of_PBEsol's_shift_eV": {"initial_state": 0.0, "final_state": 0.0}}, {"atom": "Ga86", "place": "5.8 Å into the Al₀.₂₅Ga₀.₇₅N from interface 1", "bonds_angstrom": {"N101": 1.936, "N68": 1.947, "N73": 1.95, "N70": 1.959}, "iao_charge": 0.85, "Ga 2p shift, eV": {"HSE06": 0.0, "r²SCAN": -0.01, "PBEsol": -0.01}, "parts_of_PBEsol's_shift_eV": {"initial_state": -0.02, "final_state": 0.01}}], "with_the_defect": [{"charge": "+1", "net_spin_moment_mu_B": 0, "Fermi levels at which our DFT code's HSE06 has it lowest of the charges that stayed at the defect, in eV over the valence edge of Al₀.₂₅Ga₀.₇₅N where that layer comes nearest, in a gap of 3.72 eV": [0.0, 2.95], "place": "3.9 Å into the Al₀.₂₅Ga₀.₇₅N from interface 1", "new_bonds_angstrom": {"N104–H293": 1.01}, "broken_bonds_angstrom": {"N104–Ga120": 2.86}, "atoms_with_a_hole": [{"atom": "N104", "which": "bonded to the added H", "place": "4.0 Å into the Al₀.₂₅Ga₀.₇₅N from interface 1", "bonds_angstrom": {"H293": 1.011, "Ga118": 1.95, "Ga89": 1.952, "Ga108": 1.956}, "iao_charge": -0.8, "N 1s shift, eV": {"HSE06": 1.35, "r²SCAN": 1.34, "PBEsol": 1.19}, "parts_of_PBEsol's_shift_eV": {"initial_state": 0.95, "final_state": 0.24}, "change_eV": {"HSE06": 1.31, "r²SCAN": 1.31, "PBEsol": 1.13}, "parts_of_PBEsol's_change_eV": {"initial_state": 0.75, "final_state": 0.38}, "size_check_eV": 0.0}, {"atom": "Al88", "which": "4.5 Å from the defect's centre", "place": "5.8 Å into the Al₀.₂₅Ga₀.₇₅N from interface 1", "bonds_angstrom": {"N62": 1.879, "N103": 1.904, "N70": 1.904, "N63": 1.905}, "iao_charge": 1.08, "Al 2p shift, eV": {"HSE06": 0.26, "r²SCAN": 0.25, "PBEsol": 0.23}, "parts_of_PBEsol's_shift_eV": {"initial_state": 0.26, "final_state": -0.03}, "change_eV": {"HSE06": 0.27, "r²SCAN": 0.26, "PBEsol": 0.25}, "parts_of_PBEsol's_change_eV": {"initial_state": 0.24, "final_state": 0.01}, "size_check_eV": 0.0}, {"atom": "Ga89", "which": "2.2 Å from the defect's centre", "place": "6.0 Å into the Al₀.₂₅Ga₀.₇₅N from interface 1", "bonds_angstrom": {"N73": 1.921, "N63": 1.928, "N75": 1.94, "N104": 1.952}, "iao_charge": 0.87, "Ga 2p shift, eV": {"HSE06": 0.45, "r²SCAN": 0.44, "PBEsol": 0.41}, "parts_of_PBEsol's_shift_eV": {"initial_state": 0.39, "final_state": 0.02}, "change_eV": {"HSE06": 0.44, "r²SCAN": 0.44, "PBEsol": 0.41}, "parts_of_PBEsol's_change_eV": {"initial_state": 0.39, "final_state": 0.02}, "size_check_eV": 0.01}, {"atom": "Ga86", "which": "4.3 Å from the defect's centre", "place": "5.9 Å into the Al₀.₂₅Ga₀.₇₅N from interface 1", "bonds_angstrom": {"N68": 1.936, "N101": 1.942, "N73": 1.947, "N70": 1.957}, "iao_charge": 0.86, "Ga 2p shift, eV": {"HSE06": 0.27, "r²SCAN": 0.26, "PBEsol": 0.25}, "parts_of_PBEsol's_shift_eV": {"initial_state": 0.23, "final_state": 0.02}, "change_eV": {"HSE06": 0.27, "r²SCAN": 0.27, "PBEsol": 0.25}, "parts_of_PBEsol's_change_eV": {"initial_state": 0.25, "final_state": 0.0}, "size_check_eV": 0.0}], "near_atoms_angstrom": {"H293": [0.0, 0.0, 0.0], "N104": [-0.05, -1.0, -0.1], "Ga120": [0.65, 1.51, 1.06], "Ga89": [0.02, -0.91, -2.05], "N105": [-0.82, 2.23, 0.1], "Ga118": [-1.84, -1.39, 0.58], "Ga108": [1.4, -2.11, 0.59], "N75": [0.46, 0.92, -2.53], "N97": [2.29, 1.54, 0.12], "Ga90": [-0.84, 2.21, -1.88], "N102": [-3.12, -0.06, 0.02], "N135": [0.51, 1.13, 2.91], "Ga119": [-2.63, 1.72, 0.69], "Ga82": [2.23, 1.45, -1.88], "Ga149": [0.03, -0.77, 3.18], "N133": [-1.72, -1.29, 2.48], "N73": [-1.77, -1.36, -2.56], "Ga86": [-2.21, -3.15, -1.95], "Al88": [0.92, -3.91, -1.92]}, "PBEsol's initial-state changes of the near atoms' lines, with no hole, eV": {"N104 1s": 0.75, "Ga120 2p": 1.37, "Ga89 2p": 0.39, "N105 1s": 0.75, "Ga118 2p": 0.4, "Ga108 2p": 0.47, "N75 1s": 0.42, "N97 1s": 0.72, "Ga90 2p": 0.42, "N102 1s": 0.38, "N135 1s": 0.71, "Ga119 2p": 0.41, "Ga82 2p": 0.4, "Ga149 2p": 0.49, "N133 1s": 0.42, "N73 1s": 0.24}}, {"charge": "−1", "net_spin_moment_mu_B": 0, "Fermi levels at which our DFT code's HSE06 has it lowest of the charges that stayed at the defect, in eV over the valence edge of Al₀.₂₅Ga₀.₇₅N where that layer comes nearest, in a gap of 3.72 eV": [2.96, 3.72], "place": "5.1 Å into the Al₀.₂₅Ga₀.₇₅N from interface 1", "new_bonds_angstrom": {"Ga86–H293": 1.92, "Al88–H293": 1.76, "Ga89–H293": 1.86}, "atoms_with_a_hole": [{"atom": "N104", "which": "2.3 Å from the defect's centre", "place": "3.8 Å into the Al₀.₂₅Ga₀.₇₅N from interface 1", "bonds_angstrom": {"Ga120": 1.933, "Ga108": 1.95, "Ga118": 1.954, "Ga89": 1.974}, "iao_charge": -0.85, "N 1s shift, eV": {"HSE06": -0.56, "r²SCAN": -0.54, "PBEsol": -0.48}, "parts_of_PBEsol's_shift_eV": {"initial_state": -0.29, "final_state": -0.19}, "change_eV": {"HSE06": -0.59, "r²SCAN": -0.57, "PBEsol": -0.53}, "parts_of_PBEsol's_change_eV": {"initial_state": -0.49, "final_state": -0.04}, "size_check_eV": 0.0}, {"atom": "Al88", "which": "bonded to the added H", "place": "5.8 Å into the Al₀.₂₅Ga₀.₇₅N from interface 1", "bonds_angstrom": {"H293": 1.758, "N103": 1.934, "N63": 1.936, "N70": 1.939, "N62": 1.983}, "iao_charge": 1.02, "Al 2p shift, eV": {"HSE06": -0.68, "r²SCAN": -0.66, "PBEsol": -0.65}, "parts_of_PBEsol's_shift_eV": {"initial_state": -0.53, "final_state": -0.12}, "change_eV": {"HSE06": -0.66, "r²SCAN": -0.64, "PBEsol": -0.64}, "parts_of_PBEsol's_change_eV": {"initial_state": -0.54, "final_state": -0.1}, "size_check_eV": 0.0}, {"atom": "Ga89", "which": "bonded to the added H", "place": "5.8 Å into the Al₀.₂₅Ga₀.₇₅N from interface 1", "bonds_angstrom": {"H293": 1.857, "N104": 1.974, "N73": 1.976, "N63": 1.982, "N75": 2.017}, "iao_charge": 0.82, "Ga 2p shift, eV": {"HSE06": -0.7, "r²SCAN": -0.71, "PBEsol": -0.68}, "parts_of_PBEsol's_shift_eV": {"initial_state": -0.68, "final_state": 0.0}, "change_eV": {"HSE06": -0.71, "r²SCAN": -0.71, "PBEsol": -0.69}, "parts_of_PBEsol's_change_eV": {"initial_state": -0.68, "final_state": -0.01}, "size_check_eV": 0.0}, {"atom": "Ga86", "which": "bonded to the added H", "place": "5.8 Å into the Al₀.₂₅Ga₀.₇₅N from interface 1", "bonds_angstrom": {"H293": 1.917, "N101": 1.961, "N73": 1.97, "N70": 1.975, "N68": 2.019}, "iao_charge": 0.83, "Ga 2p shift, eV": {"HSE06": -0.67, "r²SCAN": -0.67, "PBEsol": -0.64}, "parts_of_PBEsol's_shift_eV": {"initial_state": -0.65, "final_state": 0.01}, "change_eV": {"HSE06": -0.67, "r²SCAN": -0.66, "PBEsol": -0.63}, "parts_of_PBEsol's_change_eV": {"initial_state": -0.63, "final_state": 0.0}, "size_check_eV": 0.0}], "near_atoms_angstrom": {"H293": [0.0, 0.0, 0.0], "Al88": [1.17, -1.14, -0.64], "Ga89": [0.4, 1.69, -0.65], "Ga86": [-1.73, -0.48, -0.69], "N103": [1.34, -1.31, 1.28], "N63": [1.84, 0.53, -1.35], "N104": [0.42, 1.89, 1.31], "N70": [-0.48, -1.84, -1.38], "N101": [-1.92, -0.52, 1.27], "N73": [-1.42, 1.35, -1.36], "Ga115": [-0.5, -1.73, 1.81], "Ga108": [1.73, 0.54, 1.81], "Ga118": [-1.38, 1.29, 1.8], "Ga48": [1.76, 0.56, -3.25], "N62": [2.51, -2.47, -1.27], "Al81": [3.52, 1.05, -0.74], "Ga58": [-1.38, 1.3, -3.26]}, "PBEsol's initial-state changes of the near atoms' lines, with no hole, eV": {"Al88 2p": -0.54, "Ga89 2p": -0.68, "Ga86 2p": -0.63, "N103 1s": -0.51, "N63 1s": -0.81, "N104 1s": -0.49, "N70 1s": -0.7, "N101 1s": -0.53, "N73 1s": -0.68, "Ga115 2p": -0.34, "Ga108 2p": -0.35, "Ga118 2p": -0.33, "Ga48 2p": -0.45, "N62 1s": -0.35, "Al81 2p": -0.49, "Ga58 2p": -0.4}}], "agreement_of_the_functionals_on_the_changes": {"margin": 0.1, "all methods": {"on_each_atom's_sign": {"agree": 8, "disagree": 0}, "on_each_pair's_order": {"agree": 22, "disagree": 0, "too_close_to_tell": 6}}, "r²SCAN against HSE06": {"on_each_atom's_sign": {"agree": 8, "disagree": 0}, "on_each_pair's_order": {"agree": 22, "disagree": 0, "too_close_to_tell": 6}, "mean_difference": 0.005, "mean_absolute_difference_as_percent_of_the_mean_size": 1.2, "mean_absolute_difference_in_changes_between_atoms_as_percent_of_their_mean_size": 1.5}, "PBEsol against HSE06": {"on_each_atom's_sign": {"agree": 8, "disagree": 0}, "on_each_pair's_order": {"agree": 22, "disagree": 0, "too_close_to_tell": 6}, "mean_difference": -0.0138, "mean_absolute_difference_as_percent_of_the_mean_size": 7.9, "mean_absolute_difference_in_changes_between_atoms_as_percent_of_their_mean_size": 9.4}}, "median minutes for one hole on 32 CPUs, with each functional starting from the last one's orbitals": {"PBEsol": 4.6, "r²SCAN": 5.5, "HSE06": 43.9}, "run_times": ["single points of the ground state in VASP, in PBEsol, then r²SCAN, then HSE06, 3 runs (292 to 293 atoms): 3,664 to 5,305 s each on 32 vCPUs (AMD EPYC).", "single points with a core hole in VASP, in PBEsol, then r²SCAN, then HSE06, 18 runs (292 to 293 atoms): 2,336 to 4,963 s each on 32 vCPUs (AMD EPYC, Intel Xeon)."]}